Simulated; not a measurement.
{"formula": "CsCuZnS2", "space_group": "Cmme", "property": "Bader charges", "method": {"name": "r²SCAN+rVV10, with Bader's analysis of the density", "program": "our DFT code", "known_error": "In our tests on over 100 crystals, our DFT code's and VASP's mean charges of an element differed by 0.01 e in the median, and by about 0.3 e at most, in perchlorates, where our DFT code's match a calculation with all the electrons."}, "notes": ["A Bader charge is not an oxidation state: in a salt it's usually smaller, and in an alloy it also counts how the atoms share the space.", "Our own script averages the atoms' charges, and gives any maximum of the density on a bond between two like atoms of a non-metal or metalloid to those atoms.", "The remaining notes are on the crystal's structure and ground state.", "r²SCAN+rVV10 puts Cu's and Ag's filled d levels too high, so such a compound's gap is typically 0.6 to 1.1 eV too narrow, and can close."], "values": {"mean_charges_e": {"Cs": 0.81, "Cu": 0.36, "Zn": 0.91, "S": -1.04}, "mean_basin_volumes_Å3": {"Cs": 34.9, "Cu": 17.0, "Zn": 12.6, "S": 27.8}}, "structure": {"cell": {"a": 5.965, "b": 13.583, "c": 5.93}, "sites": [["Cs", "4g", 0, 0.25, 0.2352], ["Cu", "4c", 0, 0, 0], ["Zn", "4b", 0.25, 0, 0.5], ["S", "8m", 0, 0.0977, 0.7155]], "relaxed_in": "r²SCAN+rVV10", "starting_structure": "a calculated one from the Alexandria database"}, "ground_state": {"method": "r²SCAN+rVV10", "program": "our DFT code", "energy_above_hull_meV_per_atom": 6, "magnetic_order": "none"}, "run_times": {"this_property": ["Our DFT code, r²SCAN+rVV10 single point with Bader charges (10 atoms, 160 k-points): 39 s on 4 vCPUs (Intel Xeon)."]}}